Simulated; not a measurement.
{"formula": "KLiThTe3", "space_group": "Cmcm", "property": "effective masses", "method": {"name": "r²SCAN+rVV10 without spin–orbit coupling or phonons, as the bare bands' conductivity masses, averaged over each edge's carriers at 300 K", "program": "The DFT code and BoltzTraP2 26.3.1", "known_error": "We have no test on the bands of thorium, whose masses depend strongly on the functional."}, "notes": ["A carrier's mass is the harmonic mean over directions.", "The distance to the next band is the least at one k-point, among the states within 0.1 eV of the edge.", "In reality an actinide's 5f bands are much changed by spin–orbit coupling and by correlation, which are left out, so the figures for any edge that is made of them are only a rough guide.", "Coordinates of k are in the reciprocal axes of the conventional cell.", "The remaining notes are on the crystal's structure and ground state.", "The gap in r²SCAN+rVV10 is typically 20 to 30% too narrow, by our tests.", "With spin–orbit coupling a gap in r²SCAN+rVV10 is usually too narrow, so it needn't be nearer the real one than the gap without."], "values": {"electron_mass_mₑ": 0.71, "electron_masses_by_direction_mₑ": {"along a": 0.4, "along b": 0.89, "along c": 1.8}, "electron_density_of_states_mass_mₑ": 0.81, "effective_density_of_conduction_states_at_300_K_per_cm3": 1.8e+19, "conduction_bottom_at": "zone-boundary point k = (0, 1, 0)", "distance_to_the_next_conduction_band_eV": 0.1, "hole_mass_mₑ": 1.3, "hole_masses_by_direction_mₑ": {"along b": 0.68, "along a": 2.0, "along c": 3.2}, "hole_density_of_states_mass_mₑ": 3.6, "effective_density_of_valence_states_at_300_K_per_cm3": 1.7e+20, "valence_top_at": "near k = (0.04, 0, 0.44)", "distance_to_the_next_valence_band_eV": 0.0}, "structure": {"cell": {"a": 4.563, "b": 15.062, "c": 11.871}, "sites": [["K", "4c", 0, 0.2527, 0.25], ["Li", "4c", 0, 0.5338, 0.25], ["Th", "4a", 0, 0, 0], ["Te", "4c", 0, 0.9312, 0.25], ["Te", "8f", 0, 0.3647, 0.5579]], "relaxed_in": "r²SCAN+rVV10", "starting_structure": "a calculated one from the Open Quantum Materials Database"}, "ground_state": {"method": "r²SCAN+rVV10", "program": "dft", "energy_above_hull_meV_per_atom": 0, "magnetic_order": "none"}, "run_times": {"this_property": ["r²SCAN+rVV10 single point with band energies, 6 runs (12 atoms, 24 k-points): from 12 s (bands at 34 k-points) to 41 s (bands at 320 k-points) on 16 vCPUs (Intel Xeon), summing to 2.7 min.", "r²SCAN+rVV10 single point with band energies (12 atoms, 24 k-points, bands at 1 k-point): 14 s on 4 vCPUs (Intel Xeon).", "BoltzTraP2, band interpolation and Boltzmann transport (12 atoms, 7 bands, 672 irreducible k-points): 15 s on 4 vCPUs (AMD EPYC).", "Together these used 45 vCPU-minutes."]}}